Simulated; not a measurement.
{"series": "In on the Hf site of amorphous HfO₂ in a stack of amorphous HfO₂ on amorphous InGa₃Zn₂O₈, by its depth at interface 2, amorphous InGa₃Zn₂O₈ over amorphous HfO₂", "what_changes": "its depth, and with it the local bonds and strain, and the potential of any built-in field, which in a glass is an accident of this small cell", "about": "These values are gathered from the members' own records, and the series may have further members that aren't given here. A pair of members is compared in the methods that have both. The methods disagree on it if two put it in opposite orders, each by more than any stated margin, and it's otherwise too close to tell if one is within that margin. Signs are counted likewise. A percentage is null where the mean size is within the margin. Agreement between methods doesn't show that they're right.", "quantities": [{"quantity": "the level +1/0, in eV over the valence edge of amorphous InGa₃Zn₂O₈", "methods_and_checks": ["Plane-wave PAW DFT, with waves that fade out about a cutoff of 510 eV and end at 561, the one k-point (¼, ¼, ¼) and 0.01 eV of Gaussian smearing. The meta-GGA r²SCAN and the screened hybrid HSE06 each relaxed all the atoms, at a fixed lattice. Each cell is a periodic stack of 200 to 350 atoms or so, and a charge's images are corrected for in a model of layered dielectrics. Each charge has the lowest form that a search found near that site with the charge kept at the defect. Where a level lies outside the stack's gap, one of its charges is only metastable, and may lie several eV over a form that gives its carrier to the bands. A layer's band edges are calculated apart, in the same functional on a k-mesh, and lined up by the potential at its inner atoms. They are the bulk material's, and lack a thin layer's confinement, though a monolayer's are those of the lone sheet. A crystal's have r²SCAN's shift from spin–orbit coupling, which nothing else has, and a glass's lie in the tails of its bands. Against 10 measured levels of dangling bonds at Si and SiC under SiO₂, HSE06 was 0.58 eV off on average (28% of the gap). That failed our check, as it did no better between like cases than predicting no change. On Si its +1/0 levels were on average 0.31 eV too low (28%), and its 0/−1 levels 0.13 eV too high (12%). On SiC those of a C adatom over a second-layer C, which may not be the measured centre, were 2.01 eV too high (62%). Against 46 measured levels of main-group defects in bulk crystals, placed in the middle of such stacks' channels, HSE06 gave a value for 43, and was 0.13 eV off on average (7% of the gap). That missed our marks, but beat predicting no change between like cases. Against 24 measured levels of transition metals placed likewise, HSE06 was 0.18 eV off on average (13% of the gap). That passed our check. Against 9 measured levels in insulators, which are less surely assigned, HSE06 gave a value for 7, and was 0.54 eV off on average (8% of the insulator's calculated gap), mostly too low. That missed our marks, but beat predicting no change between like cases. Against 36 measured valence offsets at insulators, HSE06 was 0.73 eV off on average (36% of their size), mostly too low. That missed our marks, but beat predicting no change between like cases. HSE06's isotropic hyperfine couplings were a median of 22% from 9 measured ones. That missed our marks, but beat predicting no change between like cases."], "members": [{"member": "5.7 Å into the amorphous HfO₂ from interface 2, amorphous InGa₃Zn₂O₈ over amorphous HfO₂ (at Hf153, which was bonded to seven O)", "note": "In HSE06 these two charges are never the lowest together. In HSE06's charge −1 the stack has rebonded well beyond the defect, and an atom over 5 Å away has moved by over 1 Å. Its energy and levels include that rearrangement. In HSE06's charge +1 the stack's own anions have bonded to each other (O88–O202), which takes two holes. A level that makes such a bond may be the stack's own, and the search reaches it beside only some defects. A cell of twice the area moves HSE06's energy of charge +1 by +0.18 eV, so the values aren't converged to better than that.", "HSE06": 1.61, "HISS": 2.09, "TASK": 0.44, "r²SCAN": 0.5}, {"member": "2.2 Å into the amorphous HfO₂ from interface 2, amorphous InGa₃Zn₂O₈ over amorphous HfO₂ (at Hf151, which was bonded to six O)", "note": "In HSE06 these two charges are never the lowest together. In HSE06's charge +1 the stack's own anions have bonded to each other (O106–O256), which takes two holes. A level that makes such a bond may be the stack's own, and the search reaches it beside only some defects.", "HSE06": 1.37, "HISS": 1.95, "TASK": 0.23}, {"member": "1.4 Å into the amorphous HfO₂ from interface 2, amorphous InGa₃Zn₂O₈ over amorphous HfO₂ (at Hf149, which was bonded to six O)", "note": "In HSE06 these two charges are never the lowest together. In HSE06's charge +1 the stack's own anions have bonded to each other (O61–O207), which takes two holes. A level that makes such a bond may be the stack's own, and the search reaches it beside only some defects. In HSE06's charge +1 the atoms that have moved or rebonded reach nearly or right across the cell, so that form may need its own periodic images. A cell of twice the area gave no check of it.", "HSE06": 1.4, "HISS": 2.04, "TASK": 0.1}, {"member": "0.6 Å into the amorphous HfO₂ from interface 2, amorphous InGa₃Zn₂O₈ over amorphous HfO₂ (at Hf169, which was bonded to six O)", "note": "In HSE06 these two charges are never the lowest together. In HSE06 these atoms have left their sites in the clean stack, by up to 2.1 Å: in charge +1, O230. The energies and levels of such a charge include that rearrangement. In HSE06's charge +1 the stack's own anions have bonded to each other (O94–O98), which takes two holes. A level that makes such a bond may be the stack's own, and the search reaches it beside only some defects. In HSE06's charge +1 the atoms that have moved or rebonded reach nearly or right across the cell, so that form may need its own periodic images. ", "HSE06": 2.26, "HISS": 2.95, "TASK": 1.23, "r²SCAN": 1.01}], "agreement": {"margin": 0.05, "HISS against HSE06": {"on_each_member's_sign": {"agree": 4, "disagree": 0}, "on_each_pair's_order": {"agree": 4, "disagree": 0, "too_close_to_tell": 2}, "mean_difference": 0.598, "mean_absolute_difference_as_percent_of_the_mean_size": 36.0, "mean_absolute_difference_in_changes_between_members_as_percent_of_their_mean_size": 24.0}, "TASK against HSE06": {"on_each_member's_sign": {"agree": 4, "disagree": 0}, "on_each_pair's_order": {"agree": 5, "disagree": 0, "too_close_to_tell": 1}, "mean_difference": -1.16, "mean_absolute_difference_as_percent_of_the_mean_size": 69.9, "mean_absolute_difference_in_changes_between_members_as_percent_of_their_mean_size": 29.2}, "r²SCAN against HSE06": {"on_each_member's_sign": {"agree": 2, "disagree": 0}, "on_each_pair's_order": {"agree": 1, "disagree": 0}, "mean_difference": -1.18, "mean_absolute_difference_as_percent_of_the_mean_size": 61.0, "mean_absolute_difference_in_changes_between_members_as_percent_of_their_mean_size": 21.5}}}, {"quantity": "the level +1/−1, in eV over the valence edge of amorphous InGa₃Zn₂O₈", "methods_and_checks": ["Plane-wave PAW DFT, with waves that fade out about a cutoff of 510 eV and end at 561, the one k-point (¼, ¼, ¼) and 0.01 eV of Gaussian smearing. The meta-GGA r²SCAN and the screened hybrid HSE06 each relaxed all the atoms, at a fixed lattice. Each cell is a periodic stack of 200 to 350 atoms or so, and a charge's images are corrected for in a model of layered dielectrics. Each charge has the lowest form that a search found near that site with the charge kept at the defect. Where a level lies outside the stack's gap, one of its charges is only metastable, and may lie several eV over a form that gives its carrier to the bands. A layer's band edges are calculated apart, in the same functional on a k-mesh, and lined up by the potential at its inner atoms. They are the bulk material's, and lack a thin layer's confinement, though a monolayer's are those of the lone sheet. A crystal's have r²SCAN's shift from spin–orbit coupling, which nothing else has, and a glass's lie in the tails of its bands. Against 10 measured levels of dangling bonds at Si and SiC under SiO₂, HSE06 was 0.58 eV off on average (28% of the gap). That failed our check, as it did no better between like cases than predicting no change. On Si its +1/0 levels were on average 0.31 eV too low (28%), and its 0/−1 levels 0.13 eV too high (12%). On SiC those of a C adatom over a second-layer C, which may not be the measured centre, were 2.01 eV too high (62%). Against 46 measured levels of main-group defects in bulk crystals, placed in the middle of such stacks' channels, HSE06 gave a value for 43, and was 0.13 eV off on average (7% of the gap). That missed our marks, but beat predicting no change between like cases. Against 24 measured levels of transition metals placed likewise, HSE06 was 0.18 eV off on average (13% of the gap). That passed our check. Against 9 measured levels in insulators, which are less surely assigned, HSE06 gave a value for 7, and was 0.54 eV off on average (8% of the insulator's calculated gap), mostly too low. That missed our marks, but beat predicting no change between like cases. Against 36 measured valence offsets at insulators, HSE06 was 0.73 eV off on average (36% of their size), mostly too low. That missed our marks, but beat predicting no change between like cases. HSE06's isotropic hyperfine couplings were a median of 22% from 9 measured ones. That missed our marks, but beat predicting no change between like cases."], "members": [{"member": "5.7 Å into the amorphous HfO₂ from interface 2, amorphous InGa₃Zn₂O₈ over amorphous HfO₂ (at Hf153, which was bonded to seven O)", "note": "In HSE06's charge −1 the stack has rebonded well beyond the defect, and an atom over 5 Å away has moved by over 1 Å. Its energy and levels include that rearrangement. In HSE06's charge +1 the stack's own anions have bonded to each other (O88–O202), which takes two holes. A level that makes such a bond may be the stack's own, and the search reaches it beside only some defects. A cell of twice the area moves HSE06's energy of charge +1 by +0.18 eV, so the values aren't converged to better than that.", "HSE06": 1.01, "HISS": 1.45, "TASK": -0.11, "r²SCAN": 0.09}, {"member": "2.2 Å into the amorphous HfO₂ from interface 2, amorphous InGa₃Zn₂O₈ over amorphous HfO₂ (at Hf151, which was bonded to six O)", "note": "In HSE06's charge +1 the stack's own anions have bonded to each other (O106–O256), which takes two holes. A level that makes such a bond may be the stack's own, and the search reaches it beside only some defects.", "HSE06": 1.16, "HISS": 1.69, "TASK": 0.11}, {"member": "1.4 Å into the amorphous HfO₂ from interface 2, amorphous InGa₃Zn₂O₈ over amorphous HfO₂ (at Hf149, which was bonded to six O)", "note": "In HSE06's charge +1 the stack's own anions have bonded to each other (O61–O207), which takes two holes. A level that makes such a bond may be the stack's own, and the search reaches it beside only some defects. In HSE06's charge +1 the atoms that have moved or rebonded reach nearly or right across the cell, so that form may need its own periodic images. A cell of twice the area gave no check of it.", "HSE06": 1.18, "HISS": 1.71, "TASK": 0.07}, {"member": "0.6 Å into the amorphous HfO₂ from interface 2, amorphous InGa₃Zn₂O₈ over amorphous HfO₂ (at Hf169, which was bonded to six O)", "note": "In HSE06 these atoms have left their sites in the clean stack, by up to 2.1 Å: in charge +1, O230. The energies and levels of such a charge include that rearrangement. In HSE06's charge +1 the stack's own anions have bonded to each other (O94–O98), which takes two holes. A level that makes such a bond may be the stack's own, and the search reaches it beside only some defects. In HSE06's charge +1 the atoms that have moved or rebonded reach nearly or right across the cell, so that form may need its own periodic images. ", "HSE06": 1.61, "HISS": 2.16, "TASK": 0.69, "r²SCAN": 0.64}], "agreement": {"margin": 0.05, "HISS against HSE06": {"on_each_member's_sign": {"agree": 4, "disagree": 0}, "on_each_pair's_order": {"agree": 5, "disagree": 0, "too_close_to_tell": 1}, "mean_difference": 0.512, "mean_absolute_difference_as_percent_of_the_mean_size": 41.3, "mean_absolute_difference_in_changes_between_members_as_percent_of_their_mean_size": 18.1}, "TASK against HSE06": {"on_each_member's_sign": {"agree": 3, "disagree": 1}, "on_each_pair's_order": {"agree": 5, "disagree": 0, "too_close_to_tell": 1}, "mean_difference": -1.05, "mean_absolute_difference_as_percent_of_the_mean_size": 84.7, "mean_absolute_difference_in_changes_between_members_as_percent_of_their_mean_size": 36.3}, "r²SCAN against HSE06": {"on_each_member's_sign": {"agree": 2, "disagree": 0}, "on_each_pair's_order": {"agree": 1, "disagree": 0}, "mean_difference": -0.945, "mean_absolute_difference_as_percent_of_the_mean_size": 72.1, "mean_absolute_difference_in_changes_between_members_as_percent_of_their_mean_size": 8.3}}}, {"quantity": "the level 0/−1, in eV over the valence edge of amorphous InGa₃Zn₂O₈", "methods_and_checks": ["Plane-wave PAW DFT, with waves that fade out about a cutoff of 510 eV and end at 561, the one k-point (¼, ¼, ¼) and 0.01 eV of Gaussian smearing. The meta-GGA r²SCAN and the screened hybrid HSE06 each relaxed all the atoms, at a fixed lattice. Each cell is a periodic stack of 200 to 350 atoms or so, and a charge's images are corrected for in a model of layered dielectrics. Each charge has the lowest form that a search found near that site with the charge kept at the defect. Where a level lies outside the stack's gap, one of its charges is only metastable, and may lie several eV over a form that gives its carrier to the bands. A layer's band edges are calculated apart, in the same functional on a k-mesh, and lined up by the potential at its inner atoms. They are the bulk material's, and lack a thin layer's confinement, though a monolayer's are those of the lone sheet. A crystal's have r²SCAN's shift from spin–orbit coupling, which nothing else has, and a glass's lie in the tails of its bands. Against 10 measured levels of dangling bonds at Si and SiC under SiO₂, HSE06 was 0.58 eV off on average (28% of the gap). That failed our check, as it did no better between like cases than predicting no change. On Si its +1/0 levels were on average 0.31 eV too low (28%), and its 0/−1 levels 0.13 eV too high (12%). On SiC those of a C adatom over a second-layer C, which may not be the measured centre, were 2.01 eV too high (62%). Against 46 measured levels of main-group defects in bulk crystals, placed in the middle of such stacks' channels, HSE06 gave a value for 43, and was 0.13 eV off on average (7% of the gap). That missed our marks, but beat predicting no change between like cases. Against 24 measured levels of transition metals placed likewise, HSE06 was 0.18 eV off on average (13% of the gap). That passed our check. Against 9 measured levels in insulators, which are less surely assigned, HSE06 gave a value for 7, and was 0.54 eV off on average (8% of the insulator's calculated gap), mostly too low. That missed our marks, but beat predicting no change between like cases. Against 36 measured valence offsets at insulators, HSE06 was 0.73 eV off on average (36% of their size), mostly too low. That missed our marks, but beat predicting no change between like cases. HSE06's isotropic hyperfine couplings were a median of 22% from 9 measured ones. That missed our marks, but beat predicting no change between like cases."], "members": [{"member": "5.7 Å into the amorphous HfO₂ from interface 2, amorphous InGa₃Zn₂O₈ over amorphous HfO₂ (at Hf153, which was bonded to seven O)", "note": "In HSE06 these two charges are never the lowest together. In HSE06's charge −1 the stack has rebonded well beyond the defect, and an atom over 5 Å away has moved by over 1 Å. Its energy and levels include that rearrangement. In HSE06's charge +1 the stack's own anions have bonded to each other (O88–O202), which takes two holes. A level that makes such a bond may be the stack's own, and the search reaches it beside only some defects. A cell of twice the area moves HSE06's energy of charge +1 by +0.18 eV, so the values aren't converged to better than that.", "HSE06": 0.4, "HISS": 0.82, "TASK": -0.66, "r²SCAN": -0.33}, {"member": "2.2 Å into the amorphous HfO₂ from interface 2, amorphous InGa₃Zn₂O₈ over amorphous HfO₂ (at Hf151, which was bonded to six O)", "note": "In HSE06 these two charges are never the lowest together. In HSE06's charge +1 the stack's own anions have bonded to each other (O106–O256), which takes two holes. A level that makes such a bond may be the stack's own, and the search reaches it beside only some defects.", "HSE06": 0.95, "HISS": 1.43, "TASK": -0.01, "r²SCAN": 0.18}, {"member": "1.4 Å into the amorphous HfO₂ from interface 2, amorphous InGa₃Zn₂O₈ over amorphous HfO₂ (at Hf149, which was bonded to six O)", "note": "In HSE06 these two charges are never the lowest together. In HSE06's charge +1 the stack's own anions have bonded to each other (O61–O207), which takes two holes. A level that makes such a bond may be the stack's own, and the search reaches it beside only some defects. In HSE06's charge +1 the atoms that have moved or rebonded reach nearly or right across the cell, so that form may need its own periodic images. A cell of twice the area gave no check of it.", "HSE06": 0.97, "HISS": 1.38, "TASK": 0.05, "r²SCAN": 0.19}, {"member": "0.6 Å into the amorphous HfO₂ from interface 2, amorphous InGa₃Zn₂O₈ over amorphous HfO₂ (at Hf169, which was bonded to six O)", "note": "In HSE06 these two charges are never the lowest together. In HSE06 these atoms have left their sites in the clean stack, by up to 2.1 Å: in charge +1, O230. The energies and levels of such a charge include that rearrangement. In HSE06's charge +1 the stack's own anions have bonded to each other (O94–O98), which takes two holes. A level that makes such a bond may be the stack's own, and the search reaches it beside only some defects. In HSE06's charge +1 the atoms that have moved or rebonded reach nearly or right across the cell, so that form may need its own periodic images. ", "HSE06": 0.95, "HISS": 1.37, "TASK": 0.15, "r²SCAN": 0.27}], "agreement": {"margin": 0.05, "HISS against HSE06": {"on_each_member's_sign": {"agree": 4, "disagree": 0}, "on_each_pair's_order": {"agree": 3, "disagree": 0, "too_close_to_tell": 3}, "mean_difference": 0.432, "mean_absolute_difference_as_percent_of_the_mean_size": 52.9, "mean_absolute_difference_in_changes_between_members_as_percent_of_their_mean_size": 12.3}, "TASK against HSE06": {"on_each_member's_sign": {"agree": 1, "disagree": 1, "too_close_to_tell": 2}, "on_each_pair's_order": {"agree": 3, "disagree": 0, "too_close_to_tell": 3}, "mean_difference": -0.935, "mean_absolute_difference_as_percent_of_the_mean_size": 114.4, "mean_absolute_difference_in_changes_between_members_as_percent_of_their_mean_size": 48.0}, "r²SCAN against HSE06": {"on_each_member's_sign": {"agree": 3, "disagree": 1}, "on_each_pair's_order": {"agree": 3, "disagree": 0, "too_close_to_tell": 3}, "mean_difference": -0.74, "mean_absolute_difference_as_percent_of_the_mean_size": 90.5, "mean_absolute_difference_in_changes_between_members_as_percent_of_their_mean_size": 19.9}}}, {"quantity": "the formation energy of charge +1, in eV, with atoms exchanged with their elements and the Fermi level at the valence edge of amorphous InGa₃Zn₂O₈", "methods_and_checks": ["Plane-wave PAW DFT, with waves that fade out about a cutoff of 510 eV and end at 561, the one k-point (¼, ¼, ¼) and 0.01 eV of Gaussian smearing. The meta-GGA r²SCAN and the screened hybrid HSE06 each relaxed all the atoms, at a fixed lattice. Each cell is a periodic stack of 200 to 350 atoms or so, and a charge's images are corrected for in a model of layered dielectrics. Each charge has the lowest form that a search found near that site with the charge kept at the defect. Where a level lies outside the stack's gap, one of its charges is only metastable, and may lie several eV over a form that gives its carrier to the bands. A layer's band edges are calculated apart, in the same functional on a k-mesh, and lined up by the potential at its inner atoms. They are the bulk material's, and lack a thin layer's confinement, though a monolayer's are those of the lone sheet. A crystal's have r²SCAN's shift from spin–orbit coupling, which nothing else has, and a glass's lie in the tails of its bands. Against 10 measured levels of dangling bonds at Si and SiC under SiO₂, HSE06 was 0.58 eV off on average (28% of the gap). That failed our check, as it did no better between like cases than predicting no change. On Si its +1/0 levels were on average 0.31 eV too low (28%), and its 0/−1 levels 0.13 eV too high (12%). On SiC those of a C adatom over a second-layer C, which may not be the measured centre, were 2.01 eV too high (62%). Against 46 measured levels of main-group defects in bulk crystals, placed in the middle of such stacks' channels, HSE06 gave a value for 43, and was 0.13 eV off on average (7% of the gap). That missed our marks, but beat predicting no change between like cases. Against 24 measured levels of transition metals placed likewise, HSE06 was 0.18 eV off on average (13% of the gap). That passed our check. Against 9 measured levels in insulators, which are less surely assigned, HSE06 gave a value for 7, and was 0.54 eV off on average (8% of the insulator's calculated gap), mostly too low. That missed our marks, but beat predicting no change between like cases. Against 36 measured valence offsets at insulators, HSE06 was 0.73 eV off on average (36% of their size), mostly too low. That missed our marks, but beat predicting no change between like cases. HSE06's isotropic hyperfine couplings were a median of 22% from 9 measured ones. That missed our marks, but beat predicting no change between like cases."], "members": [{"member": "5.7 Å into the amorphous HfO₂ from interface 2, amorphous InGa₃Zn₂O₈ over amorphous HfO₂ (at Hf153, which was bonded to seven O)", "note": "In HSE06's charge −1 the stack has rebonded well beyond the defect, and an atom over 5 Å away has moved by over 1 Å. Its energy and levels include that rearrangement. In HSE06's charge +1 the stack's own anions have bonded to each other (O88–O202), which takes two holes. A level that makes such a bond may be the stack's own, and the search reaches it beside only some defects. A cell of twice the area moves HSE06's energy of charge +1 by +0.18 eV, so the values aren't converged to better than that.", "HSE06": 6.61, "HISS": 6.45, "r²SCAN": 7.41}, {"member": "2.2 Å into the amorphous HfO₂ from interface 2, amorphous InGa₃Zn₂O₈ over amorphous HfO₂ (at Hf151, which was bonded to six O)", "note": "In HSE06's charge +1 the stack's own anions have bonded to each other (O106–O256), which takes two holes. A level that makes such a bond may be the stack's own, and the search reaches it beside only some defects.", "HSE06": 6.36, "HISS": 6.08}, {"member": "1.4 Å into the amorphous HfO₂ from interface 2, amorphous InGa₃Zn₂O₈ over amorphous HfO₂ (at Hf149, which was bonded to six O)", "note": "In HSE06's charge +1 the stack's own anions have bonded to each other (O61–O207), which takes two holes. A level that makes such a bond may be the stack's own, and the search reaches it beside only some defects. In HSE06's charge +1 the atoms that have moved or rebonded reach nearly or right across the cell, so that form may need its own periodic images. A cell of twice the area gave no check of it.", "HSE06": 6.43, "HISS": 6.16}, {"member": "0.6 Å into the amorphous HfO₂ from interface 2, amorphous InGa₃Zn₂O₈ over amorphous HfO₂ (at Hf169, which was bonded to six O)", "note": "In HSE06 these atoms have left their sites in the clean stack, by up to 2.1 Å: in charge +1, O230. The energies and levels of such a charge include that rearrangement. In HSE06's charge +1 the stack's own anions have bonded to each other (O94–O98), which takes two holes. A level that makes such a bond may be the stack's own, and the search reaches it beside only some defects. In HSE06's charge +1 the atoms that have moved or rebonded reach nearly or right across the cell, so that form may need its own periodic images. ", "HSE06": 5.35, "HISS": 5.03, "r²SCAN": 6.22}], "agreement": {"margin": 0.05, "all methods": {"on_each_member's_sign": {"agree": 4, "disagree": 0}, "on_each_pair's_order": {"agree": 6, "disagree": 0}}, "HISS against HSE06": {"on_each_member's_sign": {"agree": 4, "disagree": 0}, "on_each_pair's_order": {"agree": 6, "disagree": 0}, "mean_difference": -0.257, "mean_absolute_difference_as_percent_of_the_mean_size": 4.2, "mean_absolute_difference_in_changes_between_members_as_percent_of_their_mean_size": 12.7}, "r²SCAN against HSE06": {"on_each_member's_sign": {"agree": 2, "disagree": 0}, "on_each_pair's_order": {"agree": 1, "disagree": 0}, "mean_difference": 0.835, "mean_absolute_difference_as_percent_of_the_mean_size": 14.0, "mean_absolute_difference_in_changes_between_members_as_percent_of_their_mean_size": 5.6}}}, {"quantity": "the formation energy of charge 0, in eV, with atoms exchanged with their elements", "methods_and_checks": ["Plane-wave PAW DFT, with waves that fade out about a cutoff of 510 eV and end at 561, the one k-point (¼, ¼, ¼) and 0.01 eV of Gaussian smearing. The meta-GGA r²SCAN and the screened hybrid HSE06 each relaxed all the atoms, at a fixed lattice. Each cell is a periodic stack of 200 to 350 atoms or so, and a charge's images are corrected for in a model of layered dielectrics. Each charge has the lowest form that a search found near that site with the charge kept at the defect. Where a level lies outside the stack's gap, one of its charges is only metastable, and may lie several eV over a form that gives its carrier to the bands. A layer's band edges are calculated apart, in the same functional on a k-mesh, and lined up by the potential at its inner atoms. They are the bulk material's, and lack a thin layer's confinement, though a monolayer's are those of the lone sheet. A crystal's have r²SCAN's shift from spin–orbit coupling, which nothing else has, and a glass's lie in the tails of its bands. Against 10 measured levels of dangling bonds at Si and SiC under SiO₂, HSE06 was 0.58 eV off on average (28% of the gap). That failed our check, as it did no better between like cases than predicting no change. On Si its +1/0 levels were on average 0.31 eV too low (28%), and its 0/−1 levels 0.13 eV too high (12%). On SiC those of a C adatom over a second-layer C, which may not be the measured centre, were 2.01 eV too high (62%). Against 46 measured levels of main-group defects in bulk crystals, placed in the middle of such stacks' channels, HSE06 gave a value for 43, and was 0.13 eV off on average (7% of the gap). That missed our marks, but beat predicting no change between like cases. Against 24 measured levels of transition metals placed likewise, HSE06 was 0.18 eV off on average (13% of the gap). That passed our check. Against 9 measured levels in insulators, which are less surely assigned, HSE06 gave a value for 7, and was 0.54 eV off on average (8% of the insulator's calculated gap), mostly too low. That missed our marks, but beat predicting no change between like cases. Against 36 measured valence offsets at insulators, HSE06 was 0.73 eV off on average (36% of their size), mostly too low. That missed our marks, but beat predicting no change between like cases. HSE06's isotropic hyperfine couplings were a median of 22% from 9 measured ones. That missed our marks, but beat predicting no change between like cases."], "members": [{"member": "5.7 Å into the amorphous HfO₂ from interface 2, amorphous InGa₃Zn₂O₈ over amorphous HfO₂ (at Hf153, which was bonded to seven O)", "note": "In HSE06's charge −1 the stack has rebonded well beyond the defect, and an atom over 5 Å away has moved by over 1 Å. Its energy and levels include that rearrangement. In HSE06's charge +1 the stack's own anions have bonded to each other (O88–O202), which takes two holes. A level that makes such a bond may be the stack's own, and the search reaches it beside only some defects. A cell of twice the area moves HSE06's energy of charge +1 by +0.18 eV, so the values aren't converged to better than that.", "HSE06": 8.23, "HISS": 8.54, "r²SCAN": 7.91}, {"member": "2.2 Å into the amorphous HfO₂ from interface 2, amorphous InGa₃Zn₂O₈ over amorphous HfO₂ (at Hf151, which was bonded to six O)", "note": "In HSE06's charge +1 the stack's own anions have bonded to each other (O106–O256), which takes two holes. A level that makes such a bond may be the stack's own, and the search reaches it beside only some defects.", "HSE06": 7.74, "HISS": 8.03, "r²SCAN": 7.43}, {"member": "1.4 Å into the amorphous HfO₂ from interface 2, amorphous InGa₃Zn₂O₈ over amorphous HfO₂ (at Hf149, which was bonded to six O)", "note": "In HSE06's charge +1 the stack's own anions have bonded to each other (O61–O207), which takes two holes. A level that makes such a bond may be the stack's own, and the search reaches it beside only some defects. In HSE06's charge +1 the atoms that have moved or rebonded reach nearly or right across the cell, so that form may need its own periodic images. A cell of twice the area gave no check of it.", "HSE06": 7.83, "HISS": 8.19, "r²SCAN": 7.53}, {"member": "0.6 Å into the amorphous HfO₂ from interface 2, amorphous InGa₃Zn₂O₈ over amorphous HfO₂ (at Hf169, which was bonded to six O)", "note": "In HSE06 these atoms have left their sites in the clean stack, by up to 2.1 Å: in charge +1, O230. The energies and levels of such a charge include that rearrangement. In HSE06's charge +1 the stack's own anions have bonded to each other (O94–O98), which takes two holes. A level that makes such a bond may be the stack's own, and the search reaches it beside only some defects. In HSE06's charge +1 the atoms that have moved or rebonded reach nearly or right across the cell, so that form may need its own periodic images. ", "HSE06": 7.61, "HISS": 7.98, "r²SCAN": 7.22}], "agreement": {"margin": 0.05, "all methods": {"on_each_member's_sign": {"agree": 4, "disagree": 0}, "on_each_pair's_order": {"agree": 5, "disagree": 0, "too_close_to_tell": 1}}, "HISS against HSE06": {"on_each_member's_sign": {"agree": 4, "disagree": 0}, "on_each_pair's_order": {"agree": 5, "disagree": 0, "too_close_to_tell": 1}, "mean_difference": 0.332, "mean_absolute_difference_as_percent_of_the_mean_size": 4.2, "mean_absolute_difference_in_changes_between_members_as_percent_of_their_mean_size": 14.9}, "r²SCAN against HSE06": {"on_each_member's_sign": {"agree": 4, "disagree": 0}, "on_each_pair's_order": {"agree": 6, "disagree": 0}, "mean_difference": -0.33, "mean_absolute_difference_as_percent_of_the_mean_size": 4.2, "mean_absolute_difference_in_changes_between_members_as_percent_of_their_mean_size": 14.4}}}, {"quantity": "the formation energy of charge −1, in eV, with atoms exchanged with their elements and the Fermi level at the valence edge of amorphous InGa₃Zn₂O₈", "methods_and_checks": ["Plane-wave PAW DFT, with waves that fade out about a cutoff of 510 eV and end at 561, the one k-point (¼, ¼, ¼) and 0.01 eV of Gaussian smearing. The meta-GGA r²SCAN and the screened hybrid HSE06 each relaxed all the atoms, at a fixed lattice. Each cell is a periodic stack of 200 to 350 atoms or so, and a charge's images are corrected for in a model of layered dielectrics. Each charge has the lowest form that a search found near that site with the charge kept at the defect. Where a level lies outside the stack's gap, one of its charges is only metastable, and may lie several eV over a form that gives its carrier to the bands. A layer's band edges are calculated apart, in the same functional on a k-mesh, and lined up by the potential at its inner atoms. They are the bulk material's, and lack a thin layer's confinement, though a monolayer's are those of the lone sheet. A crystal's have r²SCAN's shift from spin–orbit coupling, which nothing else has, and a glass's lie in the tails of its bands. Against 10 measured levels of dangling bonds at Si and SiC under SiO₂, HSE06 was 0.58 eV off on average (28% of the gap). That failed our check, as it did no better between like cases than predicting no change. On Si its +1/0 levels were on average 0.31 eV too low (28%), and its 0/−1 levels 0.13 eV too high (12%). On SiC those of a C adatom over a second-layer C, which may not be the measured centre, were 2.01 eV too high (62%). Against 46 measured levels of main-group defects in bulk crystals, placed in the middle of such stacks' channels, HSE06 gave a value for 43, and was 0.13 eV off on average (7% of the gap). That missed our marks, but beat predicting no change between like cases. Against 24 measured levels of transition metals placed likewise, HSE06 was 0.18 eV off on average (13% of the gap). That passed our check. Against 9 measured levels in insulators, which are less surely assigned, HSE06 gave a value for 7, and was 0.54 eV off on average (8% of the insulator's calculated gap), mostly too low. That missed our marks, but beat predicting no change between like cases. Against 36 measured valence offsets at insulators, HSE06 was 0.73 eV off on average (36% of their size), mostly too low. That missed our marks, but beat predicting no change between like cases. HSE06's isotropic hyperfine couplings were a median of 22% from 9 measured ones. That missed our marks, but beat predicting no change between like cases."], "members": [{"member": "5.7 Å into the amorphous HfO₂ from interface 2, amorphous InGa₃Zn₂O₈ over amorphous HfO₂ (at Hf153, which was bonded to seven O)", "note": "In HSE06's charge −1 the stack has rebonded well beyond the defect, and an atom over 5 Å away has moved by over 1 Å. Its energy and levels include that rearrangement. In HSE06's charge +1 the stack's own anions have bonded to each other (O88–O202), which takes two holes. A level that makes such a bond may be the stack's own, and the search reaches it beside only some defects. A cell of twice the area moves HSE06's energy of charge +1 by +0.18 eV, so the values aren't converged to better than that.", "HSE06": 8.63, "HISS": 9.36, "r²SCAN": 7.58}, {"member": "2.2 Å into the amorphous HfO₂ from interface 2, amorphous InGa₃Zn₂O₈ over amorphous HfO₂ (at Hf151, which was bonded to six O)", "note": "In HSE06's charge +1 the stack's own anions have bonded to each other (O106–O256), which takes two holes. A level that makes such a bond may be the stack's own, and the search reaches it beside only some defects.", "HSE06": 8.68, "HISS": 9.45, "r²SCAN": 7.61}, {"member": "1.4 Å into the amorphous HfO₂ from interface 2, amorphous InGa₃Zn₂O₈ over amorphous HfO₂ (at Hf149, which was bonded to six O)", "note": "In HSE06's charge +1 the stack's own anions have bonded to each other (O61–O207), which takes two holes. A level that makes such a bond may be the stack's own, and the search reaches it beside only some defects. In HSE06's charge +1 the atoms that have moved or rebonded reach nearly or right across the cell, so that form may need its own periodic images. A cell of twice the area gave no check of it.", "HSE06": 8.79, "HISS": 9.58, "r²SCAN": 7.72}, {"member": "0.6 Å into the amorphous HfO₂ from interface 2, amorphous InGa₃Zn₂O₈ over amorphous HfO₂ (at Hf169, which was bonded to six O)", "note": "In HSE06 these atoms have left their sites in the clean stack, by up to 2.1 Å: in charge +1, O230. The energies and levels of such a charge include that rearrangement. In HSE06's charge +1 the stack's own anions have bonded to each other (O94–O98), which takes two holes. A level that makes such a bond may be the stack's own, and the search reaches it beside only some defects. In HSE06's charge +1 the atoms that have moved or rebonded reach nearly or right across the cell, so that form may need its own periodic images. ", "HSE06": 8.56, "HISS": 9.34, "r²SCAN": 7.49}], "agreement": {"margin": 0.05, "all methods": {"on_each_member's_sign": {"agree": 4, "disagree": 0}, "on_each_pair's_order": {"agree": 4, "disagree": 0, "too_close_to_tell": 2}}, "HISS against HSE06": {"on_each_member's_sign": {"agree": 4, "disagree": 0}, "on_each_pair's_order": {"agree": 4, "disagree": 0, "too_close_to_tell": 2}, "mean_difference": 0.767, "mean_absolute_difference_as_percent_of_the_mean_size": 8.9, "mean_absolute_difference_in_changes_between_members_as_percent_of_their_mean_size": 25.7}, "r²SCAN against HSE06": {"on_each_member's_sign": {"agree": 4, "disagree": 0}, "on_each_pair's_order": {"agree": 5, "disagree": 0, "too_close_to_tell": 1}, "mean_difference": -1.06, "mean_absolute_difference_as_percent_of_the_mean_size": 12.3, "mean_absolute_difference_in_changes_between_members_as_percent_of_their_mean_size": 8.1}}}]}